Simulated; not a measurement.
{"formula": "LiScPuCl6", "space_group": "P-31c", "property": "relaxed structure and formation energy", "method": {"name": "r²SCAN+U (U = 1 eV on Pu)", "program": "dft", "known_error": "On 18 oxides and halides of Np and Pu in our tests, each left out of the fit of its elements' energies, it missed measured formation enthalpies by 0.04 eV per atom on average, but, partly against estimated enthalpies, it put some halides 0.05 to 0.27 too low."}, "notes": ["A learned potential took the relaxation's first steps, and DFT finished it. No distortion of lower symmetry was looked for, except any that an order of spins or orbitals brings, so the crystal may be unstable against one.", "The values with spin–orbit coupling rest on a further run, with no atom moved and the spins started along c. All the others leave it out.", "The hull is built from a list of measured and predicted phases of these elements, in the same method. Most of those were relaxed by a learned potential and then loosely by DFT, which in a few left the potential's cell as it was.", "The energies of the metals with a U, and of O₂, F₂ and Cl₂, each have a shift that is fitted to measured formation enthalpies.", "The density takes Pu's mass number as 244.", "Through its 6 Cl, Li shares edges with 3 Sc, and corners with 6 Pu. Through its 6 Cl, Sc shares edges with 3 Li, and corners with 6 Pu. Through its 6 Cl, Pu shares corners with 6 Li and 6 Sc.", "The formation energy is relative to bcc Li, hcp Sc (ferromagnetic in r²SCAN, unlike the real metal; the moments lower that metal by about 40 meV per Sc atom), Pu's fitted energy and Cl₂'s fitted energy.", "Our list of phases has no other structure of this formula, so none was compared.", "The moments on plutonium are the spins alone, without the orbital moment, which opposes the spin and is usually as large or larger. The real moments on plutonium, and their order, may be quite different, or they may vanish. With five 5f electrons plutonium's real moment is about 1 μB at most, and with six it is zero, so a larger spin here doesn't mean a larger real moment.", "Plutonium has no stable isotope, so this crystal is radioactive.", "The formation energy isn't corrected for spin–orbit coupling.", "In our tests on NpO₂ and PuO₂, the gap in r²SCAN+U was 0.9 to 1.4 eV too narrow (against the measured gaps in McCleskey et al., J. Appl. Phys. 113, 013515, 2013).", "With spin–orbit coupling a gap in r²SCAN+U is usually too narrow, so it needn't be nearer the real one than the gap without.", "r²SCAN+U can choose the wrong magnetic order, or give one to a crystal that really has none."], "caution": "Some of these results are doubtful; see the notes after them.", "structure": {"cell": {"a": 6.511, "c": 12.438}, "sites": [["Li", "2c", "1/3", "2/3", 0.25], ["Sc", "2d", "2/3", "1/3", 0.25], ["Pu", "2b", 0, 0, 0], ["Cl", "12i", 0.0061, 0.3605, 0.6351]], "relaxed_in": "r²SCAN+U (U = 1 eV on Pu)", "before_relaxation": {"source": "a calculated one from the Alexandria database", "space_group": "P-31c", "cell": {"a": 6.547, "c": 12.373}, "sites": [["Li", "2c", "1/3", "2/3", 0.25], ["Sc", "2d", "2/3", "1/3", 0.25], ["Pu", "2b", 0, 0, 0], ["Cl", "12i", 0.0064, 0.3555, 0.6339]]}}, "values": {"formation_energy_eV_per_atom": -2.297, "energy_above_hull_meV_per_atom": 20, "band_gap_eV": 0.13, "gap_is_direct": false, "least_direct_gap_eV": 0.14, "density_g_per_cm3": 3.7, "volume_Å3_per_atom": 25.37, "magnetic_order": "ferromagnetic", "kind_of_order_is_decided_in_this_method": true, "net_moment_μB_per_formula_unit": 6.0, "band_gap_with_spin_orbit_eV": 0.0, "dimensions_of_bonding": 3, "is_polar": false, "nearest_neighbours_Å": {"Sc–Cl": 2.51, "Li–Cl": 2.56, "Pu–Cl": 2.87}, "neighbours": {"Li": "6 Cl at 2.56 Å [LiCl₆ octahedron, angles 83 to 93°]", "Sc": "6 Cl at 2.51 Å [ScCl₆ octahedron, angles 85 to 93°]", "Pu": "6 Cl at 2.87 Å [PuCl₆ octahedron]", "Cl": "1 Sc at 2.51 Å, 1 Li at 2.56 Å and 1 Pu at 2.87 Å"}, "shortest_distances_of_other_pairs_Å": {"Li–Sc": 3.76}, "lowest_mixture_of_other_formulas": [{"formula": "Pu2Cl5", "space_group": "C2/c", "share_of_atoms": 0.389, "formation_energy_eV_per_atom": -2.451, "structure_is_from": "OQMD"}, {"formula": "LiSc3Cl8", "space_group": "C2/m", "share_of_atoms": 0.333, "formation_energy_eV_per_atom": -2.254, "structure_is_from": "Alexandria"}, {"formula": "LiCl", "space_group": "Fm-3m", "share_of_atoms": 0.167, "formation_energy_eV_per_atom": -2.059, "structure_is_from": "the Materials Project"}, {"formula": "ScCl3", "space_group": "R-3", "share_of_atoms": 0.111, "formation_energy_eV_per_atom": -2.428, "structure_is_from": "the Materials Project"}], "energy_above_that_mixture_meV_per_atom": 20}, "notes_on_the_results": {"notes": ["An order of the f orbitals strains the crystal by up to 0.6% and shifts atoms by up to 0.03 Å, which is averaged out in the structure that is given.", "Occupations of the f shells' natural orbitals, out of 1 for each spin, with U = 1 eV on Pu: Pu, majority 1.00, 0.99 × 3, 0.97, 0.86, 0.02 and minority 0.02 × 3, 0.01 × 3, 0.00. These 5f orbitals are found without spin–orbit coupling, which would mix them, so the real states are combinations of them.", "The electrons with a U may settle in several states, and this is the lowest that a search found in this cell. The orbitals with a U have less symmetry than the starting structure, and the atoms were free to follow.", "Both edges of the gap belong to the majority spin. The least direct gap within one spin lies at M.", "With spin–orbit coupling any gap is at most 0.01 eV."]}, "run_times": {"relaxation_and_ground_state": ["The learned potential PET-OMat, first guess at the structure, which DFT may not use (18 atoms): 6 s on 4 vCPUs (AMD EPYC).", "r²SCAN+U single point, 6 runs (18 atoms, spin-polarised): from 26 s (12 k-points, light settings) to 9.2 min (24 k-points) on 4 vCPUs (Intel Xeon), summing to 18 min.", "r²SCAN+U single point, 16 runs (spin-polarised): from 20 s (18 atoms, 42 k-points, light settings) to 11 min (36 atoms, 48 k-points) on 16 vCPUs (Intel Xeon), summing to 34 min.", "r²SCAN+U single point (72 atoms, 24 k-points, spin-polarised): 43 min on 32 vCPUs (Intel Xeon).", "r²SCAN+U search for the lowest filling of the orbitals, 3 runs (18 atoms, spin-polarised, light settings): from 61 s (9 k-points) to 6.5 min (12 k-points) on 4 vCPUs (Intel Xeon), summing to 12 min.", "r²SCAN+U relaxation, 6 runs (spin-polarised): from 3.9 min (18 atoms, 108 k-points, 2 steps) to 21 min (36 atoms, 48 k-points, 4 steps) on 16 vCPUs, summing to 48 min.", "r²SCAN+U single point with band energies, 3 runs (18 atoms, spin-polarised): from 60 s (32 k-points, bands at 17 k-points) to 3.3 min (96 k-points, bands at 80 k-points) on 16 vCPUs (Intel Xeon), summing to 6.2 min.", "r²SCAN+U+SOC single point with band energies (18 atoms, 32 k-points, bands at 17 k-points): 12 min on 16 vCPUs (AMD EPYC).", "Together these used 52 vCPU-hours."]}}